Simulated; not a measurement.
{"formula": "Sc3Pt4Si4", "space_group": "Immm", "property": "plasma frequency and Fermi velocity", "method": {"name": "r²SCAN", "program": "The DFT code and BoltzTraP2 26.3.1", "known_error": "In our tests on 28 metals, its plasma frequencies missed the measured ones by 13% in the median and were mostly too high, most of all in the magnets Fe and FeSn, at 1.7 and 2.6 times the measured."}, "notes": ["BoltzTraP2 interpolated the bands from 496 irreducible k-points. The sums over the Fermi surface are at 300 K, without spin–orbit coupling. The plasma frequency is Drude's, unscreened. All electrons are taken to have one mean free path λ, which isn't calculated. Correlations that make electrons heavier are left out."], "values": {"plasma_frequency_eV": 3.03, "rms_fermi_velocity_1e5_m_per_s": 4.28, "resistivity_times_mean_free_path_1e-16_ohm_m2": 25.5, "lowest_plasma_frequency_eV": 2.2, "highest_plasma_frequency_eV": 3.63, "resistivity_times_mean_free_path_along_best_axis_1e-16_ohm_m2": 19.2, "resistivity_times_mean_free_path_along_worst_axis_1e-16_ohm_m2": 38.7}, "structure": {"cell": {"a": 3.968, "b": 6.868, "c": 13.04}, "sites": [["Sc", "2a", 0, 0, 0], ["Sc", "4j", 0.5, 0, 0.3786], ["Pt", "8l", 0, 0.2966, 0.329], ["Si", "4h", 0, 0.179, 0.5], ["Si", "4i", 0, 0, 0.222]], "relaxed_in": "r²SCAN", "starting_structure": "a calculated one from the Alexandria database"}, "ground_state": {"method": "r²SCAN", "program": "dft", "energy_above_hull_meV_per_atom": 21, "magnetic_order": "none"}, "notes_on_the_results": {"notes": ["The plasma frequency is 3.63 eV along a, 3.08 along c and 2.20 along b, with a root mean square of 3.03. On their own k-mesh, these sums have 0.31 states per eV and atom at the Fermi level.", "The resistivity times λ is 19.2 × 10⁻¹⁶ Ω m² along a, 25.3 along c and 38.7 along b, with a harmonic mean of 25.5."]}, "run_times": {"this_property": ["r²SCAN single point with band energies, 5 runs (11 atoms, 240 k-points): from 9 s (bands at 77 k-points) to 23 s (bands at 320 k-points) on 16 vCPUs (AMD EPYC), summing to 68 s.", "BoltzTraP2, band interpolation and Boltzmann transport, 3 runs (11 atoms, 5 bands): from 5 s (77 irreducible k-points) to 7 s (496 irreducible k-points) on 4 vCPUs (AMD EPYC), summing to 17 s.", "Together these used 19 vCPU-minutes."]}}